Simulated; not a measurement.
{"material": "A free film of monoclinic (P2₁/c) HfO2 with (-111) faces, 6 layers of cations thick, at its crystal's own lattice, bare, doped with 1 × (2 N for O and 1 O vacancy) in the cell", "series": ["A free film of monoclinic (P2₁/c) HfO2 with (-111) faces, 6 layers of cations thick, at its crystal's own lattice, bare, doped with 1 × (a dopant's neutral group) in the cell. What changes is the dopant.", "A free film of a compound in the phase monoclinic (P2₁/c) with (-111) faces, 6 layers of cations thick, at its crystal's own lattice, bare, doped with 1 × (2 N for O and 1 O vacancy) in the cell. What changes is the compound.", "A free film of monoclinic (P2₁/c) HfO2 with (-111) faces, 6 layers of cations thick, at its crystal's own lattice, with both faces ended alike, doped with 1 × (2 N for O and 1 O vacancy) in the cell. What changes is the ending.", "A free film of HfO2, 6 layers of cations thick, with 4 in each, at its crystal's own lattice, doped with 1 × (2 N for O and 1 O vacancy) in the cell. What changes is the phase and its face."], "method": "Plane-wave PAW DFT in VASP 6.6.1, with static nuclei and a 600 eV cutoff, on a neutral periodic film of Hf24O45N2 with 14 Å of vacuum and a dipole correction. It was cut from the crystal's r²SCAN+rVV10 structure (indexed on a cell of 5.087, 5.183 and 5.249 Å at 90.0°, 99.3° and 90.0°), with a face of 6.693 × 7.262 Å at 63.7°. Energies are on a 1×2 k-mesh that is shifted off Γ. Levels are on a 2×2 one with Γ, which can miss a band's edge, and so are HSE06's energies, as differences from r²SCAN+rVV10's. One-shot HSE06 is HSE06's energy and levels on r²SCAN+rVV10's orbitals, without self-consistency. There is no vibrational energy, substrate or electrode. The cell has 24 cation sites, 4 in each layer, so the dopants aren't dilute. At each depth the learned potential PET-MAD, with an electrostatic term of ours, searched their sites and surroundings, from the undoped film's r²SCAN+rVV10 structure. The dopants stay in the named layers of cations, or for an anion beside them, and anything that only balances their charge may lie about a layer further. The middle is only 2 layers under a face's, so it isn't the bulk. It is both central layers, which dopants may share, so the sign of the vacuum's step there can depend on which the search took. r²SCAN+rVV10 relaxed the lowest few, with every atom free and steps from PET-MAD, and the other functionals' values are single points on the lowest that keeps the phase, or failing that the lowest. For the solution energy the undoped film takes up 2 NH3 and gives off 3 H2O, with molecules as free ones at 0 K. By our own mark, a doped film keeps its phase if the bonds of the half of its cations that lie furthest from the dopants are, as vectors, within 0.16 Å of the undoped film's on average.", "known_errors": ["r²SCAN+rVV10's segregation energies, against 4 estimated from annealed surfaces (Y in ZrO2 and Al2O3, Ca in MgO and Mg in Al2O3): 143% off on average (our mark is 50%), and 3 are too large in size; 4 of 4 have the right sign. This missed our marks. Their trends across dopants, and the solution energies, are unchecked.", "The crystals' ionisation energies in HSE06, one-shot or self-consistent, against 9 from photoemission on oxides and GaN: 7% off on average (our mark is 10%), and 3 are too large in size; the changes between them are 71% off (mark 50%), and 24 of 27 go the right way. This missed our marks.", "A search with twice the effort, from another seed, found a lower form, by over 0.05 eV a cell, in 3 of 35 of the dopants' depths that keep their phase. The largest gain was 1.05 eV a cell, or 70% of their mean solution energy.", "In PBEsol, Quantum ESPRESSO's energies for each area differ from VASP's by 1.1% on average, in 82 of our bare films.", "On average over the 348 of our bare HfO2 films that had both, one-shot HSE06 differs from self-consistent HSE06 by 0.3% in the energy for each area, +0.05 eV (+0.6%) in the ionisation energy and +0.13 eV (+2.5%) in the gap.", "Another code, our DFT code, with its own PAW files, puts the polar, antipolar and tetragonal crystals' r²SCAN+rVV10 energies over the monoclinic's within 2.1 meV per cation of VASP's, and within 3.5%.", "A dopant's own empty level may be further off. One-shot gaps are wider than self-consistent ones by 10% in TiO2, 32% in CeO2, and within 5% of them in our other compounds that had both.", "A doped film often has several nearly tied forms, and which is lowest can change the vacuum's step by 1 eV, or as much as its whole size."], "doubts": ["Some of these results are doubtful; see the notes after them."], "thickness_at_the_crystal's_density_nm": 1.88, "segregation_energy_eV_per_N": {"about": "The film's energy with the dopants there, over that with them in its middle.", "in the top layer": {"r²SCAN+rVV10": -0.593, "r²SCAN": -0.551, "PBEsol": -0.486, "LDA": -0.54, "one-shot HSE06": -0.49, "methods_agree_on_the_sign": "yes"}, "in the second layer": {"r²SCAN+rVV10": -0.488, "r²SCAN": -0.427, "PBEsol": -0.415, "LDA": -0.521, "one-shot HSE06": -0.412, "methods_agree_on_the_sign": "yes"}}, "about_the_edges": "Against the vacuum beside each face. The film's own edges are its last filled and first empty levels, wherever in the film they lie.", "the_undoped_film's_own_edges_eV": {"r²SCAN+rVV10": {"top": {"ionisation_energy": 6.85, "electron_affinity": 2.66}, "bottom": {"ionisation_energy": 6.85, "electron_affinity": 2.66}, "gap": 4.19}, "one-shot HSE06": {"top": {"ionisation_energy": 7.6, "electron_affinity": 2.2}, "bottom": {"ionisation_energy": 7.6, "electron_affinity": 2.19}, "gap": 5.4}}, "about_the_sites": "Coordinations are Hoppe's effective ones, with their weighted bond lengths, and charges are Bader's. A vacancy's place is the undoped film's O site that is left over when the others are paired with the doped film's anions. Those often move so that two or more sites share the vacancy, and another of them, a few Å away, could then as well have been given.", "with_the_dopants": {"in the top layer": {"search": "PET-MAD relaxed 1040 starts, of which 0 left the phase, and r²SCAN+rVV10 relaxed 3. Of PET-MAD's starts, 1 came from the forms that like dopants or hosts take. The others ended +0.01 and +0.17 eV from this one.", "r²SCAN+rVV10_change_in_the_bonds_far_from_them_A": 0.0, "that_change_in_each_layer_from_the_top_A": [0.39, 0.06, 0.01, 0.01, 0.0, 0.0], "solution_energy_eV_per_N": {"r²SCAN+rVV10": 2.813, "r²SCAN": 2.771, "PBEsol": 2.521, "LDA": 2.724, "one-shot HSE06": 2.56, "methods_agree_on_the_sign": "yes"}, "change_from_the_undoped_film_in_the_top's_vacuum_over_the_bottom's_eV": {"r²SCAN+rVV10": -0.38, "r²SCAN": -0.39, "PBEsol": -0.35, "LDA": -0.36}, "the_film's_own_edges_eV": {"r²SCAN+rVV10": {"top": {"ionisation_energy": 5.9, "electron_affinity": 2.37}, "bottom": {"ionisation_energy": 6.27, "electron_affinity": 2.74}, "gap": 3.53}, "one-shot HSE06": {"top": {"ionisation_energy": 6.39, "electron_affinity": 1.99}, "bottom": {"ionisation_energy": 6.76, "electron_affinity": 2.36}, "gap": 4.4}}, "r²SCAN+rVV10_sites": [{"what": "N", "depth_under_the_top_layer_A": 0.93, "as": "1 N on 4 cations at 2.08 Å, -1.63 e"}, {"what": "O vacancy", "depth_under_the_top_layer_A": -1.27, "distances_to_those_before_A": [4.11]}, {"what": "N", "depth_under_the_top_layer_A": -0.83, "distances_to_those_before_A": [2.71, 2.89], "as": "1 N on 3 cations at 2.15 Å, -1.69 e"}]}, "in the second layer": {"search": "PET-MAD relaxed 917 starts, of which 1 left the phase, and r²SCAN+rVV10 relaxed 4. Of PET-MAD's starts, 1 came from the forms that like dopants or hosts take. The others ended +0.65, +0.85 and +0.88 eV from this one.", "r²SCAN+rVV10_change_in_the_bonds_far_from_them_A": 0.05, "that_change_in_each_layer_from_the_top_A": [0.82, 0.35, 0.14, 0.07, 0.04, 0.03], "solution_energy_eV_per_N": {"r²SCAN+rVV10": 2.917, "r²SCAN": 2.894, "PBEsol": 2.592, "LDA": 2.743, "one-shot HSE06": 2.638, "methods_agree_on_the_sign": "yes"}, "change_from_the_undoped_film_in_the_top's_vacuum_over_the_bottom's_eV": {"r²SCAN+rVV10": -0.55, "r²SCAN": -0.55, "PBEsol": -0.5, "LDA": -0.5}, "the_film's_own_edges_eV": {"r²SCAN+rVV10": {"top": {"ionisation_energy": 6.3, "electron_affinity": 2.12}, "bottom": {"ionisation_energy": 6.84, "electron_affinity": 2.67}, "gap": 4.18}, "one-shot HSE06": {"top": {"ionisation_energy": 6.97, "electron_affinity": 1.71}, "bottom": {"ionisation_energy": 7.52, "electron_affinity": 2.26}, "gap": 5.26}}, "r²SCAN+rVV10_sites": [{"what": "N", "depth_under_the_top_layer_A": 2.12, "as": "1 N on 4 cations at 2.19 Å, -1.73 e"}, {"what": "N", "depth_under_the_top_layer_A": 1.99, "distances_to_those_before_A": [3.31], "as": "1 N on 4 cations at 2.13 Å, -1.68 e"}, {"what": "O vacancy", "depth_under_the_top_layer_A": -0.54, "distances_to_those_before_A": [3.28, 2.96]}]}, "in the middle": {"search": "PET-MAD relaxed 949 starts, of which 5 left the phase, and r²SCAN+rVV10 relaxed 3. Of PET-MAD's starts, 1 came from the forms that like dopants or hosts take. The others ended +0.12 and +0.17 eV from this one.", "r²SCAN+rVV10_change_in_the_bonds_far_from_them_A": 0.03, "that_change_in_each_layer_from_the_top_A": [0.0, 0.0, 0.03, 0.43, 0.15, 0.09], "solution_energy_eV_per_N": {"r²SCAN+rVV10": 3.405, "r²SCAN": 3.322, "PBEsol": 3.007, "LDA": 3.264, "one-shot HSE06": 3.05, "methods_agree_on_the_sign": "yes"}, "change_from_the_undoped_film_in_the_top's_vacuum_over_the_bottom's_eV": {"r²SCAN+rVV10": -0.3, "r²SCAN": -0.31, "PBEsol": -0.27, "LDA": -0.27}, "the_film's_own_edges_eV": {"r²SCAN+rVV10": {"top": {"ionisation_energy": 6.56, "electron_affinity": 3.45}, "bottom": {"ionisation_energy": 6.86, "electron_affinity": 3.75}, "gap": 3.11}, "one-shot HSE06": {"top": {"ionisation_energy": 7.32, "electron_affinity": 3.04}, "bottom": {"ionisation_energy": 7.61, "electron_affinity": 3.34}, "gap": 4.28}}, "r²SCAN+rVV10_sites": [{"what": "O vacancy", "depth_under_the_top_layer_A": 9.67}, {"what": "N", "depth_under_the_top_layer_A": 10.11, "distances_to_those_before_A": [3.97], "as": "1 N on 4 cations at 2.08 Å, -1.64 e"}, {"what": "N", "depth_under_the_top_layer_A": 10.17, "distances_to_those_before_A": [2.23, 3.68], "as": "1 N on 4 cations at 2.17 Å, -1.75 e"}]}}, "r²SCAN+rVV10_structure_with_the_dopants_in_the_top_layer": {"cell_A": [[6.693, 0.0, 0.0], [3.221, 6.509, 0.0], [0.0, 0.0, 31.8]], "fractional_positions": {"O": "0.8413 0.9736 0.7796; 0.0990 0.1429 0.7672; 0.8155 0.5302 0.7618; 0.5004 0.1579 0.7312; 0.4271 0.8040 0.7174; 0.7884 0.2414 0.6956; 0.1554 0.3397 0.6820; 0.7051 0.8735 0.6729; 0.3932 0.5173 0.6589; 0.1156 0.8963 0.6486; 0.7990 0.5401 0.6339; 0.3546 0.0675 0.6270; 0.7181 0.1853 0.6160; 0.1001 0.5882 0.5933; 0.4556 0.7149 0.5831; 0.0139 0.2396 0.5763; 0.6974 0.8869 0.5630; 0.4209 0.2612 0.5481; 0.1035 0.9088 0.5351; 0.6624 0.4334 0.5283; 0.0166 0.5600 0.5162; 0.4067 0.9535 0.4960; 0.7615 0.0801 0.4841; 0.3203 0.6055 0.4772; 0.0030 0.2527 0.4643; 0.7259 0.6264 0.4491; 0.4091 0.2740 0.4366; 0.9675 0.7992 0.4296; 0.3232 0.9258 0.4179; 0.7080 0.3235 0.3970; 0.0689 0.4449 0.3855; 0.6244 0.9735 0.3786; 0.3104 0.6174 0.3659; 0.0313 0.9954 0.3511; 0.7177 0.6418 0.3377; 0.2721 0.1679 0.3304; 0.6303 0.2805 0.3185; 0.0218 0.6885 0.2989; 0.3731 0.8197 0.2881; 0.9271 0.3457 0.2814; 0.6038 0.9893 0.2576; 0.3362 0.3518 0.2489; 0.0360 0.0180 0.2380; 0.5698 0.5318 0.2343; 0.9486 0.6624 0.2204", "N": "0.3831 0.4997 0.7776; 0.0465 0.6893 0.7222", "Hf": "0.1974 0.8072 0.7598; 0.7269 0.2827 0.7583; 0.1761 0.3806 0.7488; 0.7183 0.8277 0.7394; 0.5125 0.2078 0.6654; 0.0381 0.6536 0.6563; 0.4688 0.7585 0.6519; 0.9943 0.2064 0.6436; 0.8175 0.5753 0.5663; 0.3425 0.0227 0.5584; 0.7757 0.1250 0.5529; 0.3009 0.5735 0.5444; 0.1235 0.9409 0.4675; 0.6481 0.3880 0.4597; 0.0806 0.4916 0.4541; 0.6056 0.9381 0.4460; 0.4278 0.3071 0.3696; 0.9529 0.7563 0.3610; 0.3903 0.8530 0.3548; 0.9084 0.3094 0.3475; 0.2509 0.1243 0.2660; 0.7412 0.6737 0.2655; 0.6902 0.2331 0.2569; 0.2042 0.6762 0.2485"}}, "notes_on_the_results": {"doubts": ["With the dopants in the second layer, the O vacancy has ended at or partly at the top face, so the values there include its own segregation."]}, "run_times": ["a crystal's r²SCAN+rVV10 relaxation in VASP, with steps from PET-MAD (12 atoms): 473 s on 16 vCPUs (AMD EPYC).", "a search of the faces with the learned potential PET-MAD, 2 runs (72 atoms): 205 to 261 s each on 16 vCPUs (AMD EPYC).", "a film's r²SCAN+rVV10 relaxation in VASP, with steps from PET-MAD, 11 runs (71 to 72 atoms): 689 to 1,912 s each on 16 vCPUs (AMD EPYC, Intel Xeon).", "a search of the dopants' sites with the learned potential PET-MAD, 12 runs (71 atoms): 239 to 633 s each on 32 vCPUs (AMD EPYC, Intel Xeon).", "a search of the dopants' sites with the learned potential PET-MAD, 3 runs (71 atoms): 31 to 36 s each on 8 vCPUs (AMD EPYC, Intel Xeon).", "a film's single points in VASP, in r²SCAN+rVV10, r²SCAN, PBEsol and the LDA, with Bader's charges by critic2, 4 runs (71 to 72 atoms): 1,076 to 1,739 s each on 16 vCPUs (AMD EPYC, Intel Xeon).", "a film's one-shot HSE06 single point in VASP, after one in r²SCAN+rVV10, 4 runs (71 to 72 atoms): 955 to 1,432 s each on 32 vCPUs (AMD EPYC, Intel Xeon).", "a crystal's single points in VASP, in r²SCAN+rVV10, r²SCAN, PBEsol and the LDA, with Bader's charges by critic2 (12 atoms): 213 s on 8 vCPUs (AMD EPYC).", "a crystal's one-shot HSE06 single point in VASP, after one in r²SCAN+rVV10 (12 atoms): 283 s on 8 vCPUs (AMD EPYC).", "a molecule's r²SCAN+rVV10 relaxation in VASP, and its single points in the other functionals, 2 runs (3 to 4 atoms): 344 to 457 s each on 16 vCPUs (AMD EPYC, Intel Xeon)."]}